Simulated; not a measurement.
{"formula": "Co2Ni", "space_group": "Immm", "property": "orbital make-up of the electronic states", "method": {"name": "r²SCAN, with Löwdin's projections of the states", "program": "our DFT code", "known_error": "In our tests on 61 crystals, our DFT code and VASP agreed within 0.05 eV on a centre and 1 point on a share nine times in ten, but another choice of orbitals often changes a share by 10 to 60% of itself, and typically moves a centre by 0.1 eV, or by 0.3 for an early metal's d and 0.7 for a metal's p."}, "notes": ["Our DFT code projects the states on free atoms' orbitals, made orthogonal by Löwdin's method, and our own script averages over energy, so counts and shares are approximate.", "A shell's centre is the mean energy of the middle 80% of its filled states, over all its element's atoms, and its marks are the means around their 10% and 90% points. Its count includes its share of the bonds, so a formally empty shell has one too.", "Energies are from the Fermi level, and states are counted down to −12 eV. A shell may have gaps between its marks, so its centre is a mean and needn't be a level. Weight in a distant band can pull a mark far out, and the centre too.", "Densities of states are of both spins, and are converged to about 5%, except beside narrow peaks and in dips. Those at the Fermi level are averaged over about 0.1 eV, so beside a steep edge they take in its tail.", "The rest of the states lies in shells that aren't named, such as most elements' outer s, or in no orbital, as between the atoms. Most metals' empty p shells aren't projected on, so their neighbours' counts and shares take in part of that weight.", "The remaining notes are on the crystal's structure and ground state.", "r²SCAN puts the magnetic metals Cr, Fe and Co too low in energy beside many of their compounds, so one that has been made can seem unstable, most of all where that element is among its competing phases.", "r²SCAN can give a metal moments that are too large, or that the real one lacks, and can choose the wrong order."], "values": {"filled_shells": {"Co 3d": {"electrons_per_atom": 7.7, "centre_eV": -2.91, "lower_mark_eV": -5.0, "upper_mark_eV": -0.9}, "Ni 3d": {"electrons_per_atom": 8.8, "centre_eV": -2.4, "lower_mark_eV": -4.4, "upper_mark_eV": -0.9}}, "states_at_the_fermi_level_per_eV_per_atom": 1.06, "mean_states_per_eV_per_atom_in_ranges_from_the_fermi_level": {"−1.5 to 0 eV": 1.32, "−0.3 to 0 eV": 1.08, "0 to 0.3 eV": 0.87, "0 to 1.5 eV": 1.05}, "shares_at_the_fermi_level_percent": {"Co 3d": 62, "Ni 3d": 29, "the rest": 9}, "states_at_the_fermi_level_per_eV_per_atom_of_its_element": {"Co 3d": 0.99, "Ni 3d": 0.91}}, "structure": {"cell": {"a": 2.42, "b": 3.581, "c": 7.364}, "sites": [["Co", "4i", 0, 0, 0.3335], ["Ni", "2a", 0, 0, 0]], "relaxed_in": "r²SCAN", "starting_structure": "a calculated one from the Alexandria database"}, "ground_state": {"method": "r²SCAN", "program": "our DFT code", "energy_above_hull_meV_per_atom": 40, "magnetic_order": "ferromagnetic"}, "notes_on_the_results": {"notes": ["Within 1.5 eV of the Fermi level the density of states, per eV and atom and averaged over about 0.1 eV, is highest (2.80) at −1.45 eV. Within 1.5 eV of the Fermi level it is lowest (0.40) at the upper end of that range.", "The remaining notes are on the crystal's structure and ground state.", "Another structure of this formula, one from Alexandria in space group Cmcm, lies 25 meV per atom below the crystal."]}, "run_times": {"this_property": ["Our DFT code, r²SCAN single point with density of states (3 atoms, 15×15×15 k-mesh, 28×28×28 k-mesh for the density of states, spin-polarised): 37 s on 16 vCPUs (AMD EPYC)."]}}